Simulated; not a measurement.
{"formula": "C23H29O4P", "space_group": "P1", "property": "Bader charges", "method": {"name": "r²SCAN+rVV10, with Bader's analysis of the density", "program": "our DFT code", "known_error": "In our tests on over 100 crystals, our DFT code's and VASP's mean charges of an element differed by 0.01 e in the median, and by about 0.3 e at most, in perchlorates, where our DFT code's match a calculation with all the electrons."}, "notes": ["Sites are numbered by element in the order of the structure's list, and are given only where an element's atoms differ by 0.05 e or more.", "A Bader charge is not an oxidation state: in a salt it's usually smaller, and in an alloy it also counts how the atoms share the space.", "Our own script averages the atoms' charges, and gives any maximum of the density on a bond between two like atoms of a non-metal or metalloid to those atoms.", "The remaining notes are on the crystal's structure and ground state.", "In a crystal of molecules, the gap in r²SCAN+rVV10 was typically 35 to 45% narrower than by G₀W₀ in our tests."], "structure": {"cell": {"a": 5.806, "b": 8.389, "c": 11.076, "alpha": 82.79, "beta": 86.83, "gamma": 80.71}, "sites": [["C", "1a", 0, 0, 0], ["C", "1a", -0.0119, 0.2299, 0.3452], ["C", "1a", 0.0142, 0.9907, 0.7828], ["C", "1a", 0.0358, 0.0772, 0.4345], ["C", "1a", 0.1059, 0.0324, 0.8858], ["C", "1a", 0.1813, 0.5055, 0.9767], ["C", "1a", 0.1939, 0.2907, 0.2827], ["C", "1a", 0.317, 0.4367, 0.0898], ["C", "1a", 0.3116, 0.5222, 0.6314], ["C", "1a", 0.376, 0.6746, 0.631], ["C", "1a", 0.4017, 0.5709, 0.1475], ["C", "1a", 0.4518, 0.3845, 0.6856], ["C", "1a", 0.5147, 0.3032, 0.061], ["C", "1a", 0.5818, 0.6903, 0.6844], ["C", "1a", 0.6557, 0.4003, 0.7408], ["C", "1a", 0.7093, 0.8827, 0.9091], ["C", "1a", 0.7213, 0.5525, 0.7404], ["C", "1a", 0.7884, 0.7043, 0.3511], ["C", "1a", 0.8025, 0.9237, 0.0117], ["C", "1a", 0.8138, 0.917, 0.794], ["C", "1a", 0.875, 0.9537, 0.4393], ["C", "1a", 0.9523, 0.8285, 0.3517], ["C", "1a", 0.9563, 0.2357, 0.4815], ["H", "1a", 0.0317, 0.595, -0.001], ["H", "1a", 0.0707, 0.0352, 0.0796], ["H", "1a", 0.0861, 0.2868, 0.5241], ["H", "1a", 0.1, 0.0159, 0.6948], ["H", "1a", 0.1286, 0.7672, 0.3747], ["H", "1a", 0.1188, 0.408, 0.9372], ["H", "1a", 0.1519, 0.5121, 0.5886], ["H", "1a", 0.2196, 0.0293, 0.4459], ["H", "1a", 0.2607, 0.0907, 0.8757], ["H", "1a", 0.2561, 0.6669, 0.1636], ["H", "1a", 0.2934, 0.5643, 0.9085], ["H", "1a", 0.2675, 0.782, 0.5892], ["H", "1a", 0.4469, 0.2083, 0.0212], ["H", "1a", 0.4074, 0.2643, 0.6825], ["H", "1a", 0.4854, 0.5238, 0.2329], ["H", "1a", 0.5291, 0.6238, 0.0851], ["H", "1a", 0.5541, 0.8246, 0.9181], ["H", "1a", 0.6096, 0.2488, 0.1417], ["H", "1a", 0.6364, 0.3544, -0.0057], ["H", "1a", 0.6114, 0.7642, 0.3289], ["H", "1a", 0.6957, 0.0145, 0.4235], ["H", "1a", 0.7198, 0.8971, 0.1006], ["H", "1a", 0.7777, 0.6322, 0.4399], ["H", "1a", 0.765, 0.2927, 0.7829], ["H", "1a", 0.7771, 0.2618, 0.5151], ["H", "1a", 0.8477, 0.6205, 0.2839], ["H", "1a", 0.8297, 0.2496, 0.2946], ["H", "1a", 0.8818, 0.5641, 0.7819], ["H", "1a", 0.9676, 0.8955, 0.261], ["P", "1a", 0.6719, 0.8867, 0.6604], ["O", "1a", 0.1393, 0.3664, 0.1713], ["O", "1a", 0.3849, 0.2735, 0.3266], ["O", "1a", 0.4776, 0.0181, 0.6227], ["O", "1a", 0.8818, 0.8661, 0.5621]], "relaxed_in": "r²SCAN+rVV10", "starting_structure": "a measured one from the Crystallography Open Database"}, "values": {"mean_charges_e": {"C": 0.02, "H": 0.05, "P": 3.45, "O": -1.32}, "charges_of_unlike_sites_e": {"C1": -0.04, "C2": -0.07, "C3": -0.04, "C4": -0.03, "C5": -0.04, "C6": -0.02, "C7": 1.64, "C8": 0.45, "C9": -0.04, "C10": -0.04, "C11": -0.02, "C12": -0.05, "C13": -0.02, "C14": -0.72, "C15": -0.04, "C16": -0.05, "C17": -0.05, "C18": -0.02, "C19": -0.03, "C20": -0.7, "C21": 0.46, "C22": 0.04, "C23": -0.06, "H1": 0.02, "H2": 0.05, "H3": 0.07, "H4": 0.12, "H5": 0.01, "H6": 0.01, "H7": 0.05, "H8": 0.09, "H9": 0.05, "H10": 0.01, "H11": 0.03, "H12": 0.1, "H13": 0.0, "H14": 0.11, "H15": 0.06, "H16": 0.01, "H17": 0.05, "H18": 0.04, "H19": 0.02, "H20": -0.01, "H21": 0.07, "H22": 0.05, "H23": 0.03, "H24": 0.06, "H25": 0.08, "H26": 0.02, "H27": 0.09, "H28": 0.06, "H29": 0.0, "O1": -1.14, "O2": -1.24, "O3": -1.51, "O4": -1.38}, "mean_basin_volumes_Å3": {"C": 10.3, "H": 7.0, "P": 4.2, "O": 16.3}}, "ground_state": {"method": "r²SCAN+rVV10", "program": "our DFT code", "energy_above_hull_meV_per_atom": 155, "magnetic_order": "none"}, "notes_on_the_results": {"notes": ["The basins leave out 4% of the cell, where the density is under 0.001 electrons per bohr³.", "The remaining notes are on the crystal's structure and ground state.", "Its volume ends 5% smaller than in the measured structure from which it began. The calculation leaves out thermal and zero-point expansion."]}, "run_times": {"this_property": ["Our DFT code, r²SCAN+rVV10 single point with Bader charges (57 atoms, 84 k-points): 42 s on 16 vCPUs (AMD EPYC)."]}}